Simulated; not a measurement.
{"formula": "Cd2(OH)3Cl", "space_group": "Pnma", "property": "spin–orbit splittings at the band edges", "method": {"name": "r²SCAN with spin–orbit coupling", "program": "dft", "known_error": "In our tests on 11 semiconductors with no atom heavier than tellurium, r²SCAN's split-off energies were typically 5% under the measured ones (in Carrier and Wei, arXiv:cond-mat/0403409), while its gaps are usually too narrow, and its spin splittings have had only one test against measurement (Sakano et al., arXiv:1205.3005)."}, "notes": ["The bands, and so the gap, were made self-consistent with spin–orbit coupling, with no atom moved.", "The crystal has an inversion, which with time reversal keeps every level twofold, so no band's spins are split.", "The remaining notes are on the crystal's structure and ground state.", "The gap in r²SCAN is typically 20 to 30% too narrow, by our tests."], "structure": {"cell": {"a": 6.806, "b": 7.456, "c": 9.932}, "sites": [["Cd", "4a", 0, 0, 0], ["Cd", "4c", 0.1861, 0.25, 0.2632], ["O", "4c", 0.1803, 0.25, 0.0278], ["O", "8d", 0.061, 0.5526, 0.7812], ["H", "4c", 0.3092, 0.25, 0.9873], ["H", "8d", 0.079, 0.0487, 0.7219], ["Cl", "4c", 0.1908, 0.25, 0.5394]], "relaxed_in": "r²SCAN", "starting_structure": "a calculated one from the Materials Project"}, "values": {"r²SCAN_gap_without_the_coupling_eV": 2.68, "r²SCAN_gap_with_the_coupling_eV": 2.67, "valence_top_at": "Γ", "conduction_bottom_at": "Γ", "valence_spin_splitting_meV": 0, "valence_spin_splitting_coefficient_α_eV_Å": 0, "conduction_spin_splitting_meV": 0, "conduction_spin_splitting_coefficient_α_eV_Å": 0}, "ground_state": {"method": "r²SCAN", "program": "dft", "energy_above_hull_meV_per_atom": 0, "magnetic_order": "none"}, "notes_on_the_results": {"notes": ["Without the coupling, neither edge is a threefold level that lies clear of the other bands, so no split-off energy is given."]}, "run_times": {"this_property": ["r²SCAN+SOC single point with band energies (36 atoms, 24 k-points, with a search for the band edges over many further k-points): 28 s on 16 vCPUs (AMD EPYC)."]}}